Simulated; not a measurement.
{"film": "amorphous In–Ga–Zn oxide (In:Ga:Zn = 2:1:2)", "defect": "an oxygen vacancy", "method": "Plane-wave PAW DFT in VASP 6.6.1, with the potentials In_d, Ga_d_GW, Zn, O and H, at 450 eV, in a periodic amorphous cell of about 72 metal atoms, made self-consistent at the one k-point (¼, ¼, ¼). Each run begins with a rough one in PBEsol, which in a charged cell gives a BRMIX warning, as it starts from neutral atoms. Every run is a single point at a structure that r²SCAN relaxed in our DFT code, in a cell that a learned potential had quenched. A defect's structure is a minimum from a search about one site. It needn't be the lowest there, nor its charge the stable one. The cell has one defect for about 100 O, and a uniform background cancels any charge. Its O are matched to the perfect film's by the least movement, which also names any vacant site, and a distance from the defect is from the nearest of that site and its H. r²SCAN and LAK are meta-GGAs, and HSE06 is a screened hybrid. A hyperfine coupling, as ESR or ENDOR sees it, is between the cell's one unpaired electron and a nucleus, with the atoms at rest, scalar relativity and no spin–orbit coupling. It has an isotropic (Fermi contact) part and a dipolar one, and its principal values include both. The core's polarisation is included for O, and left out for the metals. The nuclear g-factors are 5.586 for ¹H, −0.758 for ¹⁷O, 1.231 for ¹¹⁵In, 1.344 for ⁶⁹Ga and 0.350 for ⁶⁷Zn, from PySCF's table. An atom's spin is that within its own sphere, so the atoms' spins add up to less than one, and H's small sphere holds only about 37% of a neutral H atom's. The spread is the share of the atoms over which the spin lies, by the participation ratio of their spins' sizes. The pattern's standard deviation is that in field of all the ESR lines together, resolved splittings included, from the couplings of all the cell's In, Ga and H, taken as those isotopes, over all directions, at a g of 2 and in a much greater field. It isn't one line's width, and where one nucleus gives most of it, ESR may see separate lines. In, Ga and Zn count as bonded to O within 2.65, 2.35 and 2.5 Å, and to H within 2.45, 2.2 and 2.25, and H to O within 1.3.", "film's_making": "The film is modelled by 7 cubic, periodic and stoichiometric cells of 161 atoms, with no surface and no hydrogen of their own. A learned potential cooled each from a melt, at 10 K/ps from 1,900 to 700 K, at no pressure. 1 more of this film's cells was dropped for beginning to crystallise. r²SCAN relaxed the cells to zero pressure, though a cube keeps a shear stress of about 1 GPa, and aged them: it put a vacancy (neutral, and +2) or a proton at each O, or a hydride beside each metal atom, relaxed, undid that and relaxed again, and kept any form that was over 0.04 eV lower with no O–O or metal–metal bond. A wider search can still find lower ones. A sputtered or ALD film isn't made so, and its structure may differ.", "known_errors": "Such a form is almost never the stable one, and many sites have none. Of about 2,100, 99% lay over the mean of the two neighbouring charges in HSE06, and a neutral H atom by 1.7 to 3.2 eV. In eight small radicals in r²SCAN, each element's largest principal values were on average within 3% of those of PySCF with all electrons. In another, whose spin lies in a p orbital of O, r²SCAN's isotropic part there was 50% too large, and HSE06's 4%. At a Zn with spin in its d shell, the core's term that is left out can exceed the isotropic coupling. In six defects' cells in r²SCAN, four k-points moved the largest isotropic coupling by at most 3%, though in three the gap closed, so a larger cell, which wasn't tried, might not hold the electron so. LAK's and HSE06's values are at r²SCAN's structure, and would differ at their own. No second code has repeated a film.", "lab_check": "Against the largest principal values at ten nuclei, of interstitial Zn in ZnSe, H in CaF₂, muonium in MgO and the radicals ZnH, GaO and InO, HSE06's median miss was 5%, with eight within 30%, which passes our bars of 15% and three quarters. r²SCAN's was 5%, and LAK's 6%. But the only Ga and In among them, in GaO and InO, were 46 and 68% too small in HSE06, 30 and 44% in r²SCAN, and 10 and 12% in LAK. We found no measured coupling of a vacancy, or in a film.", "series": "Hyperfine couplings: oxygen vacancies in amorphous In–Ga–Zn oxide (In:Ga:Zn = 2:1:2)", "cell": {"name": "cell 2, site 93", "atoms_with_no_defect": "In28 Ga14 Zn28 O91", "side_Å": 12.71, "film's_density_g/cm³": 6.03}, "charge": "+1", "metals_about_the_vacant_site_in_the_perfect_film": "In2GaZn", "atoms_within_4_Å_of_the_defect_or_described_below,_by_their_numbers_in_this_cell,_xyz_in_Å": "the vacant site: 0.00 0.00 0.00; Zn 44: 1.89 0.21 0.01; O 128: -1.72 -1.22 -0.23; In 24: -1.26 -0.60 1.72; Ga 28: -0.48 -2.06 -1.21; In 6: -1.17 2.30 -0.36; O 113: 0.78 -1.34 -2.30; O 109: -2.52 1.05 1.01; O 93: 0.54 2.18 -1.86; O 149: -0.25 0.83 2.92; Zn 59: 0.91 0.47 -2.96; O 118: 2.60 -0.14 1.81; O 83: 0.40 3.05 0.88; O 132: -2.38 1.33 -1.83; O 122: 0.20 -3.28 -0.01; O 102: 3.04 -0.03 -1.57; In 13: -3.41 -0.07 -0.70; O 98: -0.01 -1.99 2.97; O 139: 3.10 1.96 -0.03; Ga 36: 2.10 2.95 -1.25; Zn 61: 0.49 2.73 2.87", "about_this_form": ["In r²SCAN this form's highest filled level lies over the conduction edge or within 0.6 eV of it, so in a larger cell the band may take its electrons."], "electrons": "one more than O²⁻, OH⁻, H⁻ and H₂ need", "spin's_spread": {"r²SCAN": 0.091, "LAK": 0.074, "HSE06": 0.073}, "atom_with_the_most_spin_in_its_sphere": {"r²SCAN": "Zn 44", "LAK": "Zn 44", "HSE06": "Zn 44"}, "nuclei,_which_are_any_H_and_the_atoms_with_the_most_spin_or_contact_density": [{"nucleus": "⁶⁷Zn of atom 44", "neighbours": "O at 1.97, 1.97 and 2.13 Å; nearest metal Ga at 2.84 Å", "from_the_defect_Å": 1.9, "in_the_perfect_film": "O at 1.88, 1.99, 2.00 and 2.12 Å; nearest metal Ga at 2.82 Å", "moved_from_there_Å": 0.06, "spin_in_s,_p_and_d": {"r²SCAN": "0.087 0.044 -0.003", "LAK": "0.097 0.050 -0.003", "HSE06": "0.090 0.044 -0.001"}, "isotropic_coupling_MHz": {"r²SCAN": 408, "LAK": 434, "HSE06": 408}, "principal_values_MHz": {"r²SCAN": [401, 402, 421], "LAK": [425, 427, 450], "HSE06": [400, 402, 422]}}, {"nucleus": "¹⁷O of atom 128", "neighbours_(and_how_many_O_each_metal_has)": "Ga at 1.79 Å (4 O), In at 2.10 Å (5 O), In at 2.10 Å (5 O)", "from_the_defect_Å": 2.12, "in_the_perfect_film": "Ga at 1.85 Å (5 O), In at 2.08 Å (5 O), In at 2.24 Å (6 O), Zn at 2.31 Å (5 O)", "moved_from_there_Å": 0.55, "spin_in_s,_p_and_d": {"r²SCAN": "0.005 0.030 0.000", "LAK": "0.005 0.035 0.000", "HSE06": "0.006 0.028 0.000"}, "isotropic_coupling_MHz": {"r²SCAN": -48.4, "LAK": -48.8, "HSE06": -55.7}, "principal_values_MHz": {"r²SCAN": [-42.1, -42.4, -60.7], "LAK": [-42.1, -42.4, -61.9], "HSE06": [-49.2, -49.6, -68.4]}}, {"nucleus": "¹⁷O of atom 118", "neighbours_(and_how_many_O_each_metal_has)": "Ga at 1.89 Å (4 O), Zn at 1.97 Å (3 O), In at 2.24 Å (6 O), In at 2.50 Å (6 O)", "from_the_defect_Å": 3.17, "in_the_perfect_film": "Ga at 1.87 Å (4 O), Zn at 1.99 Å (4 O), In at 2.22 Å (6 O), In at 2.51 Å (6 O)", "moved_from_there_Å": 0.04, "spin_in_s,_p_and_d": {"r²SCAN": "0.007 0.026 0.000", "LAK": "0.007 0.032 0.000", "HSE06": "0.007 0.024 0.000"}, "isotropic_coupling_MHz": {"r²SCAN": -63.1, "LAK": -65.9, "HSE06": -66.8}, "principal_values_MHz": {"r²SCAN": [-57.9, -58.2, -73.2], "LAK": [-60.0, -60.1, -77.6], "HSE06": [-61.6, -61.9, -77.0]}}, {"nucleus": "¹¹⁵In of atom 24", "neighbours": "O at 2.10, 2.12, 2.17, 2.19 and 2.25 Å; nearest metal In at 3.24 Å", "from_the_defect_Å": 2.22, "in_the_perfect_film": "O at 2.16, 2.17, 2.17, 2.19, 2.24 and 2.28 Å; nearest metal Ga at 3.03 Å", "moved_from_there_Å": 0.08, "spin_in_s,_p_and_d": {"r²SCAN": "0.018 0.007 0.004", "LAK": "0.016 0.006 0.005", "HSE06": "0.022 0.008 0.005"}, "isotropic_coupling_MHz": {"r²SCAN": 557, "LAK": 457, "HSE06": 628}, "principal_values_MHz": {"r²SCAN": [545, 547, 579], "LAK": [444, 445, 481], "HSE06": [614, 616, 655]}}, {"nucleus": "¹¹⁵In of atom 6", "neighbours": "O at 2.04, 2.14, 2.14, 2.27 and 2.29 Å; nearest metal In at 3.28 Å", "from_the_defect_Å": 2.6, "in_the_perfect_film": "O at 2.08, 2.16, 2.18, 2.26, 2.34 and 2.34 Å; nearest metal In at 3.30 Å", "moved_from_there_Å": 0.27, "spin_in_s,_p_and_d": {"r²SCAN": "0.008 0.003 0.001", "LAK": "0.007 0.002 0.002", "HSE06": "0.010 0.004 0.002"}, "isotropic_coupling_MHz": {"r²SCAN": 248, "LAK": 195, "HSE06": 282}, "principal_values_MHz": {"r²SCAN": [243, 244, 258], "LAK": [189, 190, 205], "HSE06": [275, 276, 295]}}, {"nucleus": "¹¹⁵In of atom 13", "neighbours": "O at 2.07, 2.10, 2.14, 2.16 and 2.24 Å; nearest metal In at 3.28 Å", "from_the_defect_Å": 3.49, "in_the_perfect_film": "O at 2.07, 2.08, 2.14, 2.17 and 2.23 Å; nearest metal In at 3.26 Å", "moved_from_there_Å": 0.1, "spin_in_s,_p_and_d": {"r²SCAN": "0.004 0.000 0.001", "LAK": "0.003 0.000 0.001", "HSE06": "0.004 0.000 0.001"}, "isotropic_coupling_MHz": {"r²SCAN": 123, "LAK": 93, "HSE06": 125}, "principal_values_MHz": {"r²SCAN": [122, 123, 124], "LAK": [91, 92, 94], "HSE06": [124, 125, 126]}}], "ESR_pattern's_standard_deviation_mT": {"whole": {"r²SCAN": 70.5, "LAK": 56.3, "HSE06": 76.6}, "without_the_nucleus_that_adds_most": {"r²SCAN": 41.2, "LAK": 31.2, "HSE06": 41.3}}, "run_times": ["r²SCAN single point with spin, and hyperfine couplings, in VASP (160 atoms): 3,393 s on 16 vCPUs (AMD EPYC).", "LAK single point with spin, and hyperfine couplings, in VASP (160 atoms): 1,784 s on 16 vCPUs (AMD EPYC).", "HSE06 single point with spin, and hyperfine couplings, in VASP (160 atoms): 4,384 s on 32 vCPUs (AMD EPYC)."]}